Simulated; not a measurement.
{"formula": "Sr(ClO3)2", "space_group": "Fdd2", "property": "orbital make-up of the electronic states", "method": {"name": "r²SCAN, with Löwdin's projections of the states", "program": "our DFT code", "known_error": "In our tests on 61 crystals, our DFT code and VASP agreed within 0.05 eV on a centre and 1 point on a share nine times in ten, but another choice of orbitals often changes a share by 10 to 60% of itself, and typically moves a centre by 0.1 eV, or by 0.3 for an early metal's d and 0.7 for a metal's p."}, "notes": ["Our DFT code projects the states on free atoms' orbitals, made orthogonal by Löwdin's method, and our own script averages over energy, so counts and shares are approximate.", "A shell's centre is the mean energy of the middle 80% of its filled states, over all its element's atoms, and its marks are the means around their 10% and 90% points. Its count includes its share of the bonds, so a formally empty shell has one too.", "What a shell has below the lowest energy that is counted, as in the 2s bands of N, O and F, is left out, so its count can be short.", "Energies are from the valence-band top, and states are counted down to −12 eV. A shell may have gaps between its marks, so its centre is a mean and needn't be a level. Weight in a distant band can pull a mark far out, and the centre too.", "The shares of the highest filled and the lowest empty state are means over any states that are degenerate with them. Those within 0.3 eV can differ, since a flatter band nearby can outweigh that state.", "The rest of the states lies in shells that aren't named, such as most elements' outer s, or in no orbital, as between the atoms. Most metals' empty p shells aren't projected on, so their neighbours' counts and shares take in part of that weight.", "The empty d shell of Sr is projected on for the shares, and not for the counts.", "The d shell of Sr is wide enough to take in part of the neighbours' states, so its weight in the filled states can be too high.", "The remaining notes are on the crystal's structure and ground state.", "The gap in r²SCAN is typically 20 to 30% too narrow, by our tests."], "values": {"filled_shells": {"Cl 3p": {"electrons_per_atom": 2.4, "centre_eV": -6.67, "lower_mark_eV": -8.7, "upper_mark_eV": -2.0}, "O 2p": {"electrons_per_atom": 4.8, "centre_eV": -2.68, "lower_mark_eV": -7.1, "upper_mark_eV": -0.4}}, "shares_within_0.3_eV_of_the_valence_band_top_percent": {"O 2p": 75, "Cl 3p": 12, "Sr 4d": 1, "the rest": 12}, "shares_within_0.3_eV_of_the_conduction_band_bottom_percent": {"Cl 3p": 42, "O 2p": 30, "Sr 4d": 8, "the rest": 20}, "shares_of_the_highest_filled_state_percent": {"O 2p": 75, "Cl 3p": 12, "the rest": 12}, "shares_of_the_lowest_empty_state_percent": {"Cl 3p": 45, "O 2p": 30, "Sr 4d": 4, "the rest": 21}}, "structure": {"cell": {"a": 11.528, "b": 12.619, "c": 7.466}, "sites": [["Sr", "8a", 0, 0, 0], ["Cl", "16b", 0.0533, 0.2309, 0.6862], ["O", "16b", 0.0116, 0.368, 0.231], ["O", "16b", 0.0407, 0.1927, 0.1297], ["O", "16b", 0.1224, 0.2088, 0.5243]], "relaxed_in": "r²SCAN", "starting_structure": "a calculated one from the Materials Project"}, "ground_state": {"method": "r²SCAN", "program": "our DFT code", "energy_above_hull_meV_per_atom": 115, "magnetic_order": "none"}, "run_times": {"this_property": ["Our DFT code, r²SCAN single point with density of states, 2 runs (18 atoms, 5×5×5 k-mesh, 10×10×10 k-mesh for the density of states): 46 to 50 s each on 16 vCPUs (AMD EPYC).", "Of these, the runs added for the analysis of the shells (methods run: r²SCAN) used 13 vCPU-minutes.", "Of these, the runs added for the analysis of the band edges (methods run: r²SCAN) used 12 vCPU-minutes.", "A calculation may also rest on runs that weren't added for it."]}}